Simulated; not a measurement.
{"subject": "A step of wet etching: the Si–O bond of Si(CH₃)(OH)₂–OSi(OH)₃, attacked in water by H₂F₃⁻, with 3 further water molecules", "context": "The cluster is a free molecule that stands for one site of a low-k organosilicate, with no lattice to hold it. The etchant is met in concentrated HF. Clusters and etchants are crossed systematically, so this needn't be a workable etch, and one step's rate isn't a film's etch rate.", "cluster_smiles": "C[Si:1](O)(O)[O:2][Si](O)(O)O", "etchant_smiles": "[F-:3].F.F", "numbered_atoms": "1 is the centre, 2 leaves it, and 3 or an atom like it attacks. Protons on N, O, S and halogens are free to move, so the names are of the starting forms.", "total_charge": -1, "method": {"search": "A learned potential (OrbMol-v2), with a correction for the solvent that we fitted to DFT, searched at random for the complexes, intermediates and saddles, with protons passing directly or by way of the other molecules. It kept only paths on which the named etchant breaks the named bond, though a water may bind the centre too, and which leave the cluster's other bonds whole. So an attack by another of the molecules, on another bond or on a capping group may be faster. Most of that search ran on a quicker network that we taught to copy the potential, which then refined the lowest. All structures are closed shells, so no path by way of radicals, or of the solid's own electrons and holes, was searched.", "structures_and_vibrations": "B3LYP-D4 in PySCF, in a C-PCM continuum of water with SMD's radii (but at least 2 Å for metals), then converged the lowest candidates, followed each saddle downhill to both its ends by relaxations in short steps, and gave the vibrations, by differences of its forces. Its basis is def2-SVP on H to F, and def2-TZVP on heavier atoms without the main groups' f functions, with diffuse functions on N, chalcogens and halogens. Every structure, vibration and energy here is from DFT or beyond. ", "energies": "Final energies are single points by PySCF, in the def2-TZVPD basis with density fitting, in SMD's continuum of water at 25 °C, with SMD18's radii for Br and I and at least 2 Å for each metal. Elements past Kr have def2's scalar-relativistic core potentials, and there is no other relativity, no spin–orbit coupling and no counterpoise correction. The second continuum is C-PCM, with 1.2 times the van der Waals radii (1.32 Å for H, and at least 2.4 Å for metals) and no surface tensions. The values in a vacuum are on the same structures. There most ions with two or more negative charges don't bind their last electrons, which only the basis holds in. CCSD(T) is a composite estimate of its basis limit in a vacuum, with ωB97M-V's solvation energy added: Hartree–Fock in quadruple zeta, MP2's correlation extrapolated from triple and quadruple zeta (both by PySCF), and Psi4's DLPNO-CCSD(T) less its local MP2 in triple zeta, with its normal cut-offs, but for a tight one on pairs and looser ones on triples. The bases are jun-cc-pV(n+d)Z for H, B to F and Al to Cl, cc-pwCVnZ for the d block, and aug-cc-pwCVnZ less its highest diffuse shell for the heavier p block, with core potentials from Cu on. The d block's outer cores and the heavier p block's d shells are correlated, and other cores are frozen. On 14 small reactions of ours, the local approximation was 0.014 eV (0.6% of their mean size) from canonical CCSD(T) on average, and at most 0.04 eV (3%), and bound every complex a little too weakly.", "charges_and_bond_orders": "Charges, Wiberg's bond orders (both in intrinsic atomic orbitals) and frontier levels are ωB97M-V's in SMD. Atoms are numbered by their lines in that point's own structure, and angles are in degrees.", "free_energies": "A free energy adds to each method's energy the zero-point and thermal terms of a rigid rotor and harmonic oscillator, with Grimme's free-rotor entropy for soft modes, at 1 mol/L. Each state is the lowest arrangement that was found for it, with no symmetry number or entropy of conformers, so values are for one bond. Changes of conformer and of hydrogen bonds, the moves of protons away from an intermediate's centre or within the reactants' and products' complexes, and a metal's uptake of water are all taken to be fast.", "barriers_and_rates": "The barrier is the largest rise in free energy along the path, from the separate reactants, their complex, or any intermediate that is reached before that rise's top. B3LYP-D4, with estimated thermal terms, judges which minima off the path are so reached. But where such a minimum seemed deep enough to raise the barrier, and its way in lay within about 30 kJ/mol of that top, ωB97M-V at 25 °C settles it for all methods. Every method's barrier is along the path that is lowest by ωB97M-V, which needn't be its own lowest. Rates are Eyring's, with no tunnelling or recrossing. The continuum is that of pure water at 25 °C at every temperature, which is a rough stand-in for a hot or concentrated bath, and its own entropy is counted in the energy. Bringing molecules together costs a gas's entropy here, so a barrier from the separate reactants probably grows too fast with temperature, by roughly 15 kJ/mol in 100 K, and these rates give no reliable activation energy."}, "known_errors": "These calculations missed their check against measurements, in every method. On 31 measured rates of molecules in water, ωB97M-V's barriers are 13 kJ/mol (17%) off on average, which is over a hundredfold in rate. It orders 49 of 53 clearly different pairs of molecules' rates rightly, but its differences are about as far off as the measured ones are large. Against 19 etch rates of Si, Ge and their compounds, each taken as one site's barrier, it's 27 kJ/mol (30%) off, and orders only 16 of 21 clear pairs rightly, so it doesn't predict selectivities. Its 22 activation energies are 30 kJ/mol (51%) too low on average. No molecule tested an oxidation, fluoride's attack on Si, or any bond of Si or Ge but Si–O, and nothing tested HfO₂, ZrO₂, a low-k film or any III–V compound but AlN. For Si–O bonds, ωB97M-V's barriers are 13 kJ/mol (19%) too high on average for four methylsiloxanes with H₃O⁺ and OH⁻, but 30 (30%) too low against six etch rates of silica. In our own tests, three new searches in place of the one, with an earlier and less thorough way of following them up, moved 102 barriers by 4 kJ/mol (6%) on average, 13 of them by over 10, and by at most 26. Converging and vibrating the structures again in a triple-zeta basis on every atom moved 21 smaller cases' barriers by 1.2 kJ/mol (1.4%) on average, and by at most 4. The forces leave out the grid's response. Adding it, on a finer grid, moved 34 structures' free energies by 0.3 kJ/mol on average (0.4% of a typical barrier), and by at most 3.", "separate_reactants": {"about": "The zero of every level is the cluster alone at 1 mol/L, and the etchant together with its waters at 1 mol/L, each in the continuum.", "cluster": {"centre": "Si2", "centre's_charge": 1.86, "centre's_neighbours": [{"atoms": "Si2–O5", "group": "O(Si), which leaves", "length_ang": 1.644, "bond_order": 0.7, "charge": -1.02, "hydrogen_bonds_accepted": 0}, {"atoms": "Si2–C1", "group": "CH₃", "length_ang": 1.836, "bond_order": 0.81, "charge": -0.94, "angle_from_the_leaving_atom": 112}, {"atoms": "Si2–O3", "group": "OH", "length_ang": 1.657, "bond_order": 0.72, "charge": -0.9, "hydrogen_bonds_accepted": 1, "angle_from_the_leaving_atom": 102}, {"atoms": "Si2–O4", "group": "OH", "length_ang": 1.644, "bond_order": 0.77, "charge": -0.91, "hydrogen_bonds_accepted": 0, "angle_from_the_leaving_atom": 110}], "highest_filled_eV": -11.26, "lowest_empty_eV": 0.559}, "etchant_with_its_waters": {"molecules": "HF₂⁻ + HF + 3 H₂O", "highest_filled_eV": -11.493}}, "mechanism": "associative: the centre takes a new group, and the bond breaks afterwards", "lowest_path_found": [{"point": "the reactants' complex", "molecules": "Si₂CH₈O₆ + HF₂⁻ + HF + 3 H₂O", "free_energy_at_25_C_kJ_per_mol": {"ωB97M-V": -0.3, "PBE0-D3(BJ)": -5.2, "r²SCAN-D4": -12.3, "LC-ωPBE-D3(BJ)": 4.9, "ωB97M-V in C-PCM": 1.9}, "energy_without_thermal_terms_by_ωB97M-V_kJ_per_mol": -78.3, "centre": "Si2", "centre's_charge": 1.84, "centre's_neighbours": [{"atoms": "Si2–O5", "group": "O(Si), which leaves", "length_ang": 1.644, "bond_order": 0.7, "charge": -1.02, "hydrogen_bonds_accepted": 0}, {"atoms": "Si2–C1", "group": "CH₃", "length_ang": 1.839, "bond_order": 0.81, "charge": -0.94, "angle_from_the_leaving_atom": 109}, {"atoms": "Si2–O3", "group": "OH", "length_ang": 1.64, "bond_order": 0.78, "charge": -0.93, "hydrogen_bonds_accepted": 0, "angle_from_the_leaving_atom": 110}, {"atoms": "Si2–O4", "group": "OH", "length_ang": 1.655, "bond_order": 0.72, "charge": -0.91, "hydrogen_bonds_accepted": 1, "angle_from_the_leaving_atom": 107}]}, {"point": "saddle 1", "what": "Between the two ends of its descents, Si2–F11 forms, H26 moves from F12 to O13 and H29 moves from F10 to O15.", "unstable_mode_per_cm": "171i", "that_mode_mostly_changes": ["Si2–F11"], "free_energy_at_25_C_kJ_per_mol": {"ωB97M-V": 61.1, "PBE0-D3(BJ)": 61.3, "r²SCAN-D4": 49.5, "LC-ωPBE-D3(BJ)": 67.1, "ωB97M-V in C-PCM": 68.1}, "energy_without_thermal_terms_by_ωB97M-V_kJ_per_mol": -16.2, "centre": "Si2", "centre's_charge": 1.82, "centre's_neighbours": [{"atoms": "Si2–O5", "group": "O(Si), which leaves", "length_ang": 1.645, "bond_order": 0.7, "charge": -1.02, "hydrogen_bonds_accepted": 0}, {"atoms": "Si2–C1", "group": "CH₃", "length_ang": 1.855, "bond_order": 0.8, "charge": -0.93, "angle_from_the_leaving_atom": 117}, {"atoms": "Si2–O3", "group": "OH", "length_ang": 1.727, "bond_order": 0.59, "charge": -0.85, "hydrogen_bonds_accepted": 2, "angle_from_the_leaving_atom": 94}, {"atoms": "Si2–O4", "group": "OH", "length_ang": 1.66, "bond_order": 0.75, "charge": -0.92, "hydrogen_bonds_accepted": 0, "angle_from_the_leaving_atom": 117}, {"atoms": "Si2–F11", "group": "F", "length_ang": 2.254, "bond_order": 0.2, "charge": -0.71, "hydrogen_bonds_accepted": 1, "angle_from_the_leaving_atom": 85}], "other_changing_bonds": [{"atoms": "F10–H29", "length_ang": 1.062, "bond_order": 0.49}, {"atoms": "F12–H26", "length_ang": 1.079, "bond_order": 0.47}, {"atoms": "O13–H26", "length_ang": 1.289, "bond_order": 0.35}, {"atoms": "O15–H29", "length_ang": 1.314, "bond_order": 0.33}]}, {"point": "intermediate 1", "what": "an adduct", "molecules": "Si₂CH₈O₆F⁻ + HF + F⁻ + H₃O⁺ + 2 H₂O", "free_energy_at_25_C_kJ_per_mol": {"ωB97M-V": 50.4, "PBE0-D3(BJ)": 49.9, "r²SCAN-D4": 32.5, "LC-ωPBE-D3(BJ)": 54.7, "ωB97M-V in C-PCM": 65.2}, "energy_without_thermal_terms_by_ωB97M-V_kJ_per_mol": -34.8, "centre": "Si2", "centre's_charge": 1.81, "centre's_neighbours": [{"atoms": "Si2–O5", "group": "O(Si), which leaves", "length_ang": 1.69, "bond_order": 0.63, "charge": -1.01, "hydrogen_bonds_accepted": 1}, {"atoms": "Si2–C1", "group": "CH₃", "length_ang": 1.872, "bond_order": 0.78, "charge": -0.92, "angle_from_the_leaving_atom": 117}, {"atoms": "Si2–O3", "group": "OH", "length_ang": 1.862, "bond_order": 0.44, "charge": -0.81, "hydrogen_bonds_accepted": 2, "angle_from_the_leaving_atom": 87}, {"atoms": "Si2–O4", "group": "OH", "length_ang": 1.684, "bond_order": 0.72, "charge": -0.92, "hydrogen_bonds_accepted": 0, "angle_from_the_leaving_atom": 121}, {"atoms": "Si2–F11", "group": "F", "length_ang": 1.747, "bond_order": 0.48, "charge": -0.66, "hydrogen_bonds_accepted": 0, "angle_from_the_leaving_atom": 91}]}, {"point": "saddle 2", "what": "Between the two ends of its descents, H24 moves from F11 to O5.", "unstable_mode_per_cm": "168i", "that_mode_mostly_changes": ["O5–H24", "F11–H24"], "free_energy_at_25_C_kJ_per_mol": {"ωB97M-V": 46.9, "PBE0-D3(BJ)": 48.5, "r²SCAN-D4": 31.4, "LC-ωPBE-D3(BJ)": 54.7, "ωB97M-V in C-PCM": 55.0}, "energy_without_thermal_terms_by_ωB97M-V_kJ_per_mol": -44.9, "note": "By ωB97M-V, with the thermal terms, it lies under a neighbouring minimum, and so is no barrier from that side.", "centre": "Si2", "centre's_charge": 1.82, "centre's_neighbours": [{"atoms": "Si2–O5", "group": "OH(Si), which leaves", "length_ang": 1.92, "bond_order": 0.39, "charge": -0.93, "hydrogen_bonds_accepted": 0}, {"atoms": "Si2–C1", "group": "CH₃", "length_ang": 1.861, "bond_order": 0.79, "charge": -0.93, "angle_from_the_leaving_atom": 91}, {"atoms": "Si2–O3", "group": "OH", "length_ang": 1.7, "bond_order": 0.66, "charge": -0.86, "hydrogen_bonds_accepted": 2, "angle_from_the_leaving_atom": 85}, {"atoms": "Si2–O4", "group": "OH", "length_ang": 1.683, "bond_order": 0.7, "charge": -0.89, "hydrogen_bonds_accepted": 1, "angle_from_the_leaving_atom": 86}, {"atoms": "Si2–F12", "group": "F", "length_ang": 1.728, "bond_order": 0.49, "charge": -0.66, "hydrogen_bonds_accepted": 0, "angle_from_the_leaving_atom": 173}], "other_changing_bonds": [{"atoms": "O5–H24", "length_ang": 1.194, "bond_order": 0.42}, {"atoms": "F11–H24", "length_ang": 1.154, "bond_order": 0.39}]}, {"point": "intermediate 2", "what": "an adduct", "molecules": "Si₂CH₉O₆F + 2 F⁻ + H₃O⁺ + 2 H₂O", "free_energy_at_25_C_kJ_per_mol": {"ωB97M-V": 43.9, "PBE0-D3(BJ)": 46.1, "r²SCAN-D4": 30.7, "LC-ωPBE-D3(BJ)": 51.1, "ωB97M-V in C-PCM": 48.8}, "energy_without_thermal_terms_by_ωB97M-V_kJ_per_mol": -44.8, "centre": "Si2", "centre's_charge": 1.84, "centre's_neighbours": [{"atoms": "Si2–O5", "group": "OH(Si), which leaves", "length_ang": 1.974, "bond_order": 0.33, "charge": -0.89, "hydrogen_bonds_accepted": 0}, {"atoms": "Si2–C1", "group": "CH₃", "length_ang": 1.861, "bond_order": 0.78, "charge": -0.93, "angle_from_the_leaving_atom": 89}, {"atoms": "Si2–O3", "group": "OH", "length_ang": 1.68, "bond_order": 0.7, "charge": -0.87, "hydrogen_bonds_accepted": 1, "angle_from_the_leaving_atom": 85}, {"atoms": "Si2–O4", "group": "OH", "length_ang": 1.678, "bond_order": 0.69, "charge": -0.89, "hydrogen_bonds_accepted": 0, "angle_from_the_leaving_atom": 83}, {"atoms": "Si2–F12", "group": "F", "length_ang": 1.711, "bond_order": 0.51, "charge": -0.65, "hydrogen_bonds_accepted": 0, "angle_from_the_leaving_atom": 173}]}, {"point": "saddle 3", "what": "Between the two ends of its descents, Si2–O5 breaks.", "unstable_mode_per_cm": "112i", "that_mode_mostly_changes": ["Si2–O5"], "free_energy_at_25_C_kJ_per_mol": {"ωB97M-V": 47.4, "PBE0-D3(BJ)": 51.0, "r²SCAN-D4": 36.2, "LC-ωPBE-D3(BJ)": 56.9, "ωB97M-V in C-PCM": 53.3}, "energy_without_thermal_terms_by_ωB97M-V_kJ_per_mol": -40.1, "centre": "Si2", "centre's_charge": 1.86, "centre's_neighbours": [{"atoms": "Si2–O5", "group": "OH(Si), which leaves", "length_ang": 2.304, "bond_order": 0.18, "charge": -0.9, "hydrogen_bonds_accepted": 0}, {"atoms": "Si2–C1", "group": "CH₃", "length_ang": 1.849, "bond_order": 0.81, "charge": -0.93, "angle_from_the_leaving_atom": 83}, {"atoms": "Si2–O3", "group": "OH", "length_ang": 1.662, "bond_order": 0.72, "charge": -0.88, "hydrogen_bonds_accepted": 1, "angle_from_the_leaving_atom": 80}, {"atoms": "Si2–O4", "group": "OH", "length_ang": 1.661, "bond_order": 0.72, "charge": -0.89, "hydrogen_bonds_accepted": 1, "angle_from_the_leaving_atom": 79}, {"atoms": "Si2–F12", "group": "F", "length_ang": 1.667, "bond_order": 0.56, "charge": -0.62, "hydrogen_bonds_accepted": 0, "angle_from_the_leaving_atom": 175}]}, {"point": "the products' complex", "molecules": "SiCH₅O₂F + SiH₄O₄ + HF₂⁻ + 3 H₂O", "free_energy_at_25_C_kJ_per_mol": {"ωB97M-V": -8.4, "PBE0-D3(BJ)": -9.3, "r²SCAN-D4": -18.7, "LC-ωPBE-D3(BJ)": 1.6, "ωB97M-V in C-PCM": -0.4}, "energy_without_thermal_terms_by_ωB97M-V_kJ_per_mol": -82.2, "centre": "Si2", "centre's_charge": 1.9, "centre's_neighbours": [{"atoms": "Si2–O5", "group": "OH(Si), which leaves", "length_ang": 4.293, "bond_order": 0, "charge": -0.94, "hydrogen_bonds_accepted": 0}, {"atoms": "Si2–C1", "group": "CH₃", "length_ang": 1.836, "bond_order": 0.81, "charge": -0.95}, {"atoms": "Si2–O3", "group": "OH", "length_ang": 1.632, "bond_order": 0.77, "charge": -0.9, "hydrogen_bonds_accepted": 1}, {"atoms": "Si2–O4", "group": "OH", "length_ang": 1.631, "bond_order": 0.78, "charge": -0.94, "hydrogen_bonds_accepted": 0}, {"atoms": "Si2–F10", "group": "F", "length_ang": 1.627, "bond_order": 0.6, "charge": -0.6, "hydrogen_bonds_accepted": 0}]}], "barrier": {"at_25_C_kJ_per_mol": {"ωB97M-V": 61.4, "PBE0-D3(BJ)": 66.5, "r²SCAN-D4": 61.8, "LC-ωPBE-D3(BJ)": 67.1, "ωB97M-V in C-PCM": 68.1}, "range_over_the_methods_kJ_per_mol": 6.7, "that_range_as_percent_of_ωB97M-V's_barrier": 11, "by_ωB97M-V_it_runs": "from the reactants' complex to saddle 1", "its_parts_by_ωB97M-V_kJ_per_mol": {"energy_in_a_vacuum": 94.2, "the_continuum": -32.1, "zero_point_energy": -2.5, "thermal_enthalpy": -1.7, "minus_T_times_entropy": 3.5}, "the_same_rise_by_the_structures'_B3LYP-D4_kJ_per_mol": 72.4}, "rates": [{"celsius": 25, "barrier_by_ωB97M-V_kJ_per_mol": 61.4, "log10_of_the_rate_per_second_with_1_mol_per_L_of_etchant": {"ωB97M-V": 2.0, "PBE0-D3(BJ)": 1.1, "r²SCAN-D4": 2.0, "LC-ωPBE-D3(BJ)": 1.0, "ωB97M-V in C-PCM": 0.9}, "log10_of_the_dilute_rate_constant_from_the_separate_reactants_by_ωB97M-V_L_per_mol_s": 2.1}, {"celsius": 80, "barrier_by_ωB97M-V_kJ_per_mol": 73.8, "log10_of_the_rate_per_second_with_1_mol_per_L_of_etchant": {"ωB97M-V": 2.0, "PBE0-D3(BJ)": 1.9, "r²SCAN-D4": 3.6, "LC-ωPBE-D3(BJ)": 1.1, "ωB97M-V in C-PCM": 0.9}}], "net_reaction": {"about": "That bond's reaction with the neutral reagent, between separate molecules in the continuum with no explicit water, each at 1 mol/L but for water, which is pure. Against eight measured equilibria, ωB97M-V's net reactions are 28 kJ/mol (109%) too favourable for the four in which HF replaces a borate's OH, and 6 (47%) off on average for the rest. Against the NBS tables (Wagman et al., J. Phys. Chem. Ref. Data 11, Suppl. 2, 1982), ωB97M-V in SMD hydrates a lone HF 14 kJ/mol (43%) too weakly, and a water 4 kJ/mol (16%) too strongly, which by itself makes the side with HF too high.", "smiles": "C[Si](O)(O)O[Si](O)(O)O + F >> C[Si](O)(O)F + O[Si](O)(O)O", "free_energy_at_25_C_kJ_per_mol": {"ωB97M-V": -35.1, "PBE0-D3(BJ)": -32.9, "r²SCAN-D4": -37.4, "LC-ωPBE-D3(BJ)": -32.6, "CCSD(T)": -33.5, "ωB97M-V in C-PCM": -30.2}, "energy_without_thermal_terms_by_ωB97M-V_kJ_per_mol": -24.3}, "other_saddles_or_held_points": {"about": "These are the structures' own B3LYP-D4 energies, with no thermal terms, above the reactants' complex. None is on the paths above.", "list": [{"between": ["the reactants' complex", "an adduct"], "is_a_saddle": true, "energy_kJ_per_mol": 67.2, "changing_bonds_ang": ["Si–F 2.36", "O–H 1.09", "F–H 1.29"]}, {"between": ["intermediate 1", "a side reaction's product"], "is_a_saddle": true, "energy_kJ_per_mol": 69.3, "changing_bonds_ang": ["Si–O 1.90", "O–H 1.21", "O–H 1.21"]}]}, "starts_in_the_search": 9384, "series": ["Si–OSi(OH)₃, with OH or CH₃ on the centre, in which what changes is the number of CH₃ groups on the centre", "Si(CH₃)(OH)₂–OSi(OH)₃ with each etchant"], "structures_ang": {"the separate cluster": ["C 2.202 -0.424 -1.219", "Si 0.747 -0.861 -0.187", "O -0.533 -1.465 -1.049", "O 1.252 -1.930 0.954", "O 0.080 0.462 0.525", "Si -1.331 1.271 0.646", "O -1.255 2.757 -0.022", "O -1.730 1.491 2.215", "O -2.477 0.441 -0.173", "H 3.002 0.012 -0.599", "H 1.919 0.311 -1.988", "H 2.605 -1.317 -1.722", "H -0.440 -2.293 -1.544", "H 0.608 -2.295 1.581", "H -0.762 3.458 0.430", "H -1.741 0.724 2.807", "H -2.147 -0.343 -0.656"], "the reactants' complex": ["C 2.724 2.389 -0.535", "Si 1.497 1.026 -0.405", "O 1.766 -0.083 -1.583", "O 1.574 0.303 1.082", "O -0.021 1.638 -0.563", "Si -1.632 1.469 -0.407", "O -2.110 1.875 1.099", "O -2.075 -0.071 -0.728", "O -2.417 2.434 -1.469", "F -0.355 -1.620 -1.957", "F -0.857 -2.676 -4.029", "F 2.049 -2.279 1.175", "O -1.930 -1.692 1.608", "O -0.012 -2.968 0.271", "O -0.542 0.431 2.794", "H 2.584 3.110 0.286", "H 3.751 1.995 -0.472", "H 2.616 2.927 -1.490", "H 1.025 -0.705 -1.789", "H 1.822 -0.656 1.126", "H -1.610 1.438 1.833", "H -1.467 -0.646 -1.263", "H -2.311 3.394 -1.391", "H -0.647 -2.234 -3.162", "H -0.116 -2.530 -0.616", "H -2.179 -1.151 0.829", "H -1.466 -1.050 2.189", "H 1.081 -2.620 0.745", "H -0.730 -2.554 0.837", "H -0.316 0.684 3.702", "H 0.305 0.424 2.283"], "saddle 1": ["C 0.838 2.851 -0.106", "Si 0.650 1.268 0.842", "O -1.053 1.160 1.112", "O 1.096 1.199 2.440", "O 0.710 -0.132 -0.020", "Si 1.612 -1.322 -0.653", "O 3.183 -1.008 -0.362", "O 1.106 -2.762 -0.084", "O 1.345 -1.431 -2.281", "F 0.015 -2.668 2.354", "F 2.899 1.229 0.689", "F -3.345 -1.786 0.007", "O -2.572 0.240 -0.942", "O -1.067 -0.269 -3.099", "O -1.849 -1.204 2.171", "H -0.136 3.340 -0.266", "H 1.289 2.651 -1.090", "H 1.499 3.552 0.425", "H -1.998 0.640 -0.237", "H 2.065 1.233 2.504", "H 3.247 -0.092 0.077", "H 0.738 -2.779 0.831", "H 2.006 -1.028 -2.866", "H -1.462 1.912 1.565", "H -0.213 -0.686 -2.844", "H -3.001 -0.877 -0.460", "H -1.984 0.067 -1.730", "H -0.819 0.553 -3.550", "H -0.815 -2.010 2.271", "H -1.544 -0.313 1.848", "H -2.440 -1.533 1.453"], "intermediate 1": ["C 0.840 2.843 -0.618", "Si 1.025 1.261 0.367", "O -0.784 1.251 0.808", "O 1.335 1.265 2.022", "O 0.727 -0.187 -0.452", "Si 1.205 -1.745 -0.402", "O 2.408 -2.062 -1.473", "O 1.886 -2.131 1.028", "O -0.079 -2.676 -0.788", "F 0.237 -2.069 3.078", "F 2.736 1.111 0.049", "F -2.447 -1.919 0.001", "O -2.421 0.368 -0.869", "O -0.691 0.249 -2.843", "O -1.573 -0.866 2.189", "H 0.360 3.624 -0.006", "H 0.176 2.665 -1.479", "H 1.796 3.234 -0.994", "H -1.756 0.814 -0.177", "H 2.282 1.238 2.218", "H 2.236 -1.898 -2.411", "H 1.307 -2.129 1.832", "H -0.989 -2.398 -0.493", "H -1.075 2.060 1.255", "H -0.020 0.152 -2.132", "H -2.492 -0.624 -0.547", "H -1.901 0.349 -1.732", "H -0.495 1.101 -3.262", "H -0.645 -1.487 2.654", "H -1.228 -0.022 1.763", "H -1.958 -1.374 1.415"], "saddle 2": ["C 1.033 -0.157 -2.952", "Si -0.249 -1.077 -1.965", "O 0.181 -1.895 -0.538", "O -1.891 -0.942 -2.308", "O -0.510 0.449 -0.828", "Si -1.716 0.585 0.295", "O -1.663 -0.796 1.197", "O -3.157 0.753 -0.469", "O -1.577 1.894 1.231", "F 0.343 2.072 2.948", "F 1.030 2.221 -0.848", "F -0.131 -2.547 -2.863", "O 0.001 -0.554 3.507", "O 1.867 -0.973 1.466", "O 2.093 1.576 1.366", "H 0.639 0.810 -3.301", "H 1.913 0.060 -2.326", "H 1.365 -0.738 -3.824", "H 0.342 -2.841 -0.674", "H -2.234 -1.675 -2.840", "H -1.071 -1.467 0.790", "H -3.172 0.204 -1.278", "H -0.850 1.968 1.915", "H 0.274 1.349 -0.879", "H 1.351 1.841 2.087", "H -0.719 -0.713 2.862", "H 0.137 0.420 3.449", "H 1.304 -1.286 0.718", "H 1.260 -0.970 2.246", "H 1.737 1.884 0.472", "H 2.068 0.545 1.342"], "intermediate 2": ["C 0.394 -0.053 -3.297", "Si -0.038 -1.197 -1.895", "O 1.158 -1.669 -0.814", "O -1.646 -1.446 -1.485", "O -0.242 0.372 -0.714", "Si -1.617 0.825 0.096", "O -2.083 -0.405 1.090", "O -2.786 1.262 -0.963", "O -1.354 2.140 0.993", "F 0.247 2.028 2.983", "F 1.655 1.838 -0.599", "F 0.057 -2.662 -2.774", "O -0.392 -0.572 3.355", "O 1.825 -1.157 1.800", "O 2.241 1.377 1.737", "H -0.472 0.587 -3.532", "H 1.222 0.616 -3.016", "H 0.679 -0.602 -4.206", "H 1.575 -2.511 -1.050", "H -2.045 -2.242 -1.866", "H -2.152 -1.258 0.627", "H -2.998 0.602 -1.641", "H -0.740 2.111 1.788", "H 0.603 1.030 -0.683", "H 1.417 1.706 2.296", "H -1.076 -0.630 2.655", "H -0.163 0.387 3.361", "H 1.515 -1.349 0.882", "H 1.009 -1.100 2.356", "H 2.038 1.622 0.748", "H 2.169 0.351 1.768"], "saddle 3": ["C 0.298 -0.067 -3.291", "Si -0.027 -1.357 -2.007", "O 1.181 -1.724 -0.927", "O -1.578 -1.528 -1.438", "O -0.192 0.468 -0.611", "Si -1.571 0.953 0.131", "O -2.136 -0.325 1.013", "O -2.679 1.469 -0.964", "O -1.357 2.218 1.115", "F 0.271 1.948 3.070", "F 1.814 1.929 -0.487", "F 0.043 -2.758 -2.908", "O -0.458 -0.639 3.282", "O 1.766 -1.237 1.745", "O 2.267 1.309 1.794", "H -0.573 0.597 -3.394", "H 1.160 0.556 -3.012", "H 0.503 -0.533 -4.267", "H 1.634 -2.563 -1.105", "H -2.053 -2.314 -1.749", "H -2.121 -1.144 0.482", "H -2.877 0.872 -1.701", "H -0.730 2.139 1.897", "H 0.629 1.078 -0.606", "H 1.452 1.632 2.355", "H -1.142 -0.643 2.580", "H -0.199 0.312 3.338", "H 1.472 -1.400 0.820", "H 0.940 -1.165 2.285", "H 2.100 1.624 0.787", "H 2.165 0.294 1.772"], "the products' complex": ["C -2.119 1.086 2.078", "Si -0.338 1.529 2.036", "O 0.558 0.226 1.634", "O 0.045 2.838 1.141", "O -1.995 -1.123 -0.904", "Si -0.631 -2.004 -1.004", "O 0.380 -1.435 -2.155", "O 0.097 -2.131 0.461", "O -0.985 -3.561 -1.370", "F 0.094 1.988 3.536", "F 1.727 0.875 -1.947", "F 0.256 2.557 -1.476", "O 2.869 -2.520 0.476", "O -2.169 1.410 -1.717", "O 2.891 0.252 0.456", "H -2.287 0.201 2.713", "H -2.716 1.921 2.477", "H -2.477 0.855 1.063", "H 1.484 0.317 1.239", "H 0.121 2.753 0.158", "H 0.849 -0.575 -2.051", "H 0.175 -1.288 0.979", "H -1.422 -3.744 -2.215", "H 1.016 1.709 -1.725", "H -1.299 1.866 -1.641", "H 3.156 -2.937 -0.350", "H -2.023 -0.176 -1.215", "H 1.886 -2.527 0.436", "H -2.746 1.870 -1.088", "H 2.590 0.495 -0.446", "H 3.012 -0.727 0.421"]}, "run_times": ["search by a learned potential (OrbMol-v2) plus a model of solvation (31 atoms): 955 s on 32 vCPUs (Intel Xeon).", "convergence of saddles, with the descents to their ends, by B3LYP-D4 in C-PCM water, in PySCF, 5 runs (31 atoms): 789 to 1,957 s each on 16 vCPUs (AMD EPYC, Intel Xeon).", "relaxation of the lowest candidates by B3LYP-D4 in C-PCM water, in PySCF, 8 runs (31 atoms): 72 to 2,514 s each on 16 vCPUs (AMD EPYC).", "vibrations by B3LYP-D4 in C-PCM water, in PySCF, 8 runs (31 atoms): 891 to 1,411 s each on 32 vCPUs (AMD EPYC, Intel Xeon).", "def2-TZVPD single points in PySCF, in four functionals in SMD water, and in ωB97M-V also in C-PCM and a vacuum, 8 runs (31 atoms): 804 to 1,284 s each on 8 vCPUs (AMD EPYC, Intel Xeon).", "search by a learned potential (OrbMol-v2) plus a model of solvation, 2 runs (14 to 17 atoms): 170 to 416 s each on 16 vCPUs (AMD EPYC, Intel Xeon).", "relaxation of the lowest candidates by B3LYP-D4 in C-PCM water, in PySCF (17 atoms): 182 s on 8 vCPUs (AMD EPYC).", "vibrations by B3LYP-D4 in C-PCM water, in PySCF (17 atoms): 207 s on 16 vCPUs (AMD EPYC).", "relaxation of the lowest candidates by B3LYP-D4 in C-PCM water, in PySCF, 4 runs (2 to 14 atoms): 12 to 109 s each on 4 vCPUs (AMD EPYC).", "vibrations by B3LYP-D4 in C-PCM water, in PySCF, 4 runs (2 to 14 atoms): 7 to 177 s each on 4 vCPUs (AMD EPYC, Intel Xeon).", "search by a learned potential (OrbMol-v2) plus a model of solvation, 3 runs (2 to 10 atoms): 11 to 208 s each on 4 vCPUs (AMD EPYC).", "def2-TZVPD single points in PySCF, in four functionals in SMD water, and in ωB97M-V also in C-PCM and a vacuum, 5 runs (2 to 17 atoms): 11 to 350 s each on 4 vCPUs (AMD EPYC, Intel Xeon)."]}